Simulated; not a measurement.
{"formula": "TlMgScTe3", "space_group": "P2_1/m", "property": "electric field gradients and quadrupole couplings", "method": {"name": "r²SCAN+rVV10", "program": "dft", "known_error": "In our tests on 74 crystals, 83 quadrupole couplings of various elements lay typically 10% from the measured ones, and within 25% four times in five, though small ones can be far off."}, "notes": ["The gradients are for atoms at rest. Vzz is the tensor's principal value of largest size. A coupling is the size of eQVzz/h, for the isotope's tabulated quadrupole moment Q (Stone, IAEA, INDC(NDS)-0833, 2021). A site's number counts its element's sites in the structure's order.", "Spin–orbit coupling is left out, which can move the gradients at and beside Tl and Te. In our tests it moved some heavy elements' by next to nothing, and Bi's in Bi₂Se₃ by over half.", "We haven't compared a gradient at Tl with measurement, so the known error doesn't cover it.", "The remaining notes are on the crystal's structure and ground state.", "Without spin–orbit coupling, a narrow gap in r²SCAN+rVV10 of a compound of Sb, Te, Hg or Tl can be too wide as well as too narrow.", "With spin–orbit coupling a gap in r²SCAN+rVV10 is usually too narrow, so it needn't be nearer the real one than the gap without."], "caution": "Some of these results are doubtful; see the notes after them.", "values": {"sites": {"Tl": {"Vzz_1e21_V_per_m2": 5.57, "asymmetry": 0.02}, "Mg": {"Vzz_1e21_V_per_m2": 0.42, "asymmetry": 0.99, "isotope": "25Mg", "quadrupole_coupling_size_MHz": 2.02, "highest_NQR_line_MHz": 0.535}, "Sc": {"Vzz_1e21_V_per_m2": 0.82, "asymmetry": 0.15, "Vzz_axis": "at 13° to its shortest bond (to Te)", "isotope": "45Sc", "quadrupole_coupling_size_MHz": 4.34, "highest_NQR_line_MHz": 0.928}, "Te1": {"Vzz_1e21_V_per_m2": 5.04, "asymmetry": 0.79}, "Te2": {"Vzz_1e21_V_per_m2": -5.87, "asymmetry": 0.02}, "Te3": {"Vzz_1e21_V_per_m2": 5.48, "asymmetry": 1.0}}}, "structure": {"cell": {"a": 9.061, "b": 4.341, "c": 10.227, "beta": 106.57}, "sites": [["Tl", "2e", 0.2087, 0.25, 0.2325], ["Mg", "2e", 0.0825, 0.25, 0.612], ["Sc", "2e", 0.6686, 0.25, 0.1336], ["Te", "2e", 0.1133, 0.25, 0.8844], ["Te", "2e", 0.5414, 0.25, 0.8419], ["Te", "2e", 0.766, 0.25, 0.4572]], "relaxed_in": "r²SCAN+rVV10", "starting_structure": "a calculated one from the Alexandria database"}, "ground_state": {"method": "r²SCAN+rVV10", "program": "dft", "energy_above_hull_meV_per_atom": 55, "magnetic_order": "none"}, "notes_on_the_results": {"notes": ["Where the asymmetry is near 1, Vzz's sign and axis say little."]}, "run_times": {"this_property": ["r²SCAN+rVV10 single point with electric field gradients (12 atoms, 100 k-points): 18 s on 16 vCPUs (AMD EPYC)."]}}